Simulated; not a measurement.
{"formula": "InAl4Te7", "space_group": "Pmn2_1", "property": "band gap and magnetic moments under pressure", "method": {"name": "r²SCAN+rVV10, from cells of slightly less and more volume with the shape and atoms relaxed, at 0 K", "program": "dft", "known_error": "In our tests of r²SCAN on nine mostly stiff crystals without moments, the gap's dE/d ln V was on average 1.0 eV from the measured one and its dE/dP 7 meV per GPa, though a soft crystal's error per GPa can be many times that, and those tests say nothing of a magnet's slopes."}, "notes": ["The remaining notes are on the crystal's structure and ground state.", "The ground state's band edges weren't searched for again with spin–orbit coupling, so its gap with that may be too wide. The ground state's two gaps alone don't show whether spin–orbit coupling has inverted the bands.", "r²SCAN+rVV10 can choose the wrong magnetic order, or give one to a crystal that really has none."], "caution": "Some of these results are doubtful; see the notes after them.", "values": {"gap_slope_with_pressure_meV_per_GPa": -64.7, "gap_slope_with_log_volume_eV": 1.26, "least_direct_gap_slope_with_log_volume_eV": 0.13, "log_moment_slope_with_log_volume": 0.47, "hydrostatic_bulk_modulus_GPa": 19.5}, "structure": {"cell": {"a": 17.012, "b": 7.005, "c": 6.856}, "sites": [["In", "2a", 0, 0.0705, 0], ["Al", "4b", 0.1223, 0.6456, 0.1707], ["Al", "4b", 0.2486, 0.8411, 0.6809], ["Te", "2a", 0, 0.8104, 0.3351], ["Te", "4b", 0.1129, 0.7152, 0.7991], ["Te", "4b", 0.1159, 0.2927, 0.2911], ["Te", "4b", 0.2438, 0.2039, 0.7931]], "relaxed_in": "r²SCAN+rVV10", "starting_structure": "a calculated one from the Alexandria database"}, "ground_state": {"method": "r²SCAN+rVV10", "program": "dft", "energy_above_hull_meV_per_atom": 72, "band_gap_eV": 0.29, "band_gap_with_spin_orbit_eV": 0.19, "magnetic_order": "antiferromagnetic"}, "notes_on_the_results": {"notes": ["With 1% less and more volume (steps of 0.01 in ln V), and the shape and atoms relaxed, in the same magnetic order, the pressure changes by +0.20 and −0.19 GPa, which is a bulk modulus of 19.5 GPa. Each 1% of volume changes a by 0.31%, b by 0.34% and c by 0.35%.", "The r²SCAN+rVV10 gap changes by −13 meV when squeezed and by +12 meV when stretched, so dE/d ln V is 1.26 eV and dE/dP is −64.7 meV per GPa.", "The least direct gap changes by −1 meV when squeezed and by +1 meV when stretched, so its dE/d ln V is 0.13 eV and its dE/dP is −6.9 meV per GPa.", "The integral of the spin density's size, which is 0.08 μB per atom, changes by −0.49% when squeezed and by +0.45% when stretched, so d ln m/d ln V is 0.47.", "A slope of under 1 eV in the volume is within the method's error, so even its sign is unsure.", "Spin–orbit coupling may invert the bands, and these values, which leave it out, could then be far off.", "The remaining notes are on the crystal's structure and ground state.", "In r²SCAN+rVV10, a gap as narrow as this crystal's is often half the real one, or less."]}, "run_times": {"this_property": ["r²SCAN+rVV10 relaxation in a fixed cell, 7 runs (48 atoms, 36 k-points, spin-polarised): from 2.7 min (1 step) to 6.7 min (6 steps) on 16 vCPUs, summing to 33 min.", "r²SCAN+rVV10 single point with band energies, 3 runs (48 atoms, 36 k-points, spin-polarised): from 2.1 min (bands at 29 k-points) to 7.8 min (bands at 46 k-points) on 16 vCPUs, summing to 16 min.", "Together these used 13 vCPU-hours."]}}